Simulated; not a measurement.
{"step": "Ru(Me-amd)2* + O* → Ru(Me-amd)* + CH3NC(CH3)(O)NCH3*", "abbreviations": {"Me-amd": "N,N'-dimethylacetamidinate, C4H9N2"}, "face": "Ru(10-11)", "about": "Part of a network of reactions for the thermal atomic layer deposition of Ru on itself. The slab was cut from the crystal at rev-vdW-DF2's lattice (a = 2.711, c = 4.276 Å), and is 6.5 Å thick, with its lowest 50% of atoms held. In rev-vdW-DF2 its surface energy is 10% above that of the lowest face that was tried, (0001). In rev-vdW-DF2's tests of this slab with Cl, CO and an adatom, a finer k-mesh than the energies' moved an energy of adsorption by up to 0.02 eV (1.0%), a wider cell (where the site was the same) by 0.008 eV (0.4%), and more held layers by 0.09 eV (4.8%), where the percentages are of those energies' mean size.", "method": "Plane-wave PAW DFT in our DFT code. rev-vdW-DF2 made the structures and vibrations, from starts that learned potentials proposed, and r²SCAN+rVV10, optB88-vdW and RPBE are single points on those structures. optB88-vdW is close kin to rev-vdW-DF2, so their agreement shows little, and RPBE has no dispersion, so it binds large fragments too weakly. A star marks what is adsorbed. Each fragment is alone in its cell on a clean face, where a film that grows is crowded and rough. Energies are electronic, with no zero-point energy unless they say so. The slab is Ru96, with its lowest 48 atoms held, in a cell of 1.59 nm² by 25 Å, with a dipole correction. Its k-mesh is 2×2 shifted for structures and 2×2 shifted for energies, which are extrapolated from a Gaussian smearing of 0.2 eV. Each energy had a search for lower electronic states. rev-vdW-DF2's also tested for a magnet, and the other methods have spin only where it found one. Reactants and products are each at their lowest found, and apart, from runs that aren't among those timed here.", "search": "The learned potential PET-MAD began 64 scans, and refined the lowest. Another learned potential climbed from 32 copies of the lowest tops.", "known_errors": ["Against 9 binding energies of H, O and small molecules on Ru, Rh and Ir, derived from measurements, the mean absolute error was 0.33 eV (29% of the mean size) in rev-vdW-DF2, 0.49 (43%) in r²SCAN+rVV10, 0.33 (29%) in optB88-vdW and 0.29 (25%) in RPBE. In rev-vdW-DF2, all of them were too strong. RPBE's error is mostly that of NH₃ and two alkanes, which it binds too weakly or not at all. In rev-vdW-DF2, 7 differences between them of over 0.2 eV (0.61 on average) were 25% off, and 100% had the right sign. So rev-vdW-DF2 missed our pass mark (0.2 eV and 25%, with differences under 50% off and 85% right in sign). Trends between faces are barely tested. No measured case had a halogen, a precursor or a large ligand, or was on Mo or a compound.", "In all 26 whole reactions that were checked against tabulated enthalpies (of metal halides, carbonyls and RuO₄), all four methods put the way from the gaseous precursor to the film too far uphill, by a mean 1.6 to 1.9 eV a molecule (47% to 57% of the mean size). Their spread doesn't show this error, and how it's shared among the steps is unknown.", "A random 162 steps were searched again on PET-MAD alone, about three times as hard and from another seed. In rev-vdW-DF2 its top was over 0.1 eV lower (about 14% of a typical barrier) in 24, and that much higher in 11. Only 10 of the lower ones were converged saddles that lead to the products, and those were at most 0.5 eV lower.", "As a test of the program alone, VASP made r²SCAN+rVV10 single points on the same structures for 1099 steps of smaller fragments without spin. Its barriers differed from our DFT code's by a mean 0.004 eV (0.6% of their mean size), and by at most 0.03."], "outcome": "Its barrier is unknown, which doesn't show that the step is slow. DFT converged no saddle on the lowest proposed path, and gave no sound estimate of its top.", "reaction_energy_eV": {"rev-vdW-DF2": 1.27, "r²SCAN+rVV10": 1.21, "optB88-vdW": 1.22, "RPBE": 1.13, "range": "0.14 eV, 12% of their mean size (0.06 eV without RPBE)", "signs": "agree"}, "notes": ["Whatever has over nine atoms other than H is in a wider cell than the rest. Each energy is taken against its own cell's clean slab."], "run_times": ["a search for a fragment's poses with the learned potential PET-MAD (127 atoms): 993 s on 16 vCPUs (AMD EPYC).", "a search for a step's saddles with the learned potential PET-MAD (128 atoms): 5,285 s on 16 vCPUs (Intel Xeon).", "rev-vdW-DF2 search for a saddle and its ends in our DFT code, with the learned potential PET-MAD choosing the steps (128 atoms): 9,928 s on 16 vCPUs (Intel Xeon).", "rev-vdW-DF2 relaxation of a slab in our DFT code (96 atoms): 107 s on 16 vCPUs (Intel Xeon).", "rev-vdW-DF2 single point on a slab in our DFT code, with a search for lower electronic states, 2 runs (96 atoms): 45 to 494 s each on 16 vCPUs (AMD EPYC, Intel Xeon).", "r²SCAN+rVV10 single point on a slab in our DFT code, with a search for lower electronic states (96 atoms): 422 s on 16 vCPUs (Intel Xeon).", "optB88-vdW single point on a slab in our DFT code, with a search for lower electronic states (96 atoms): 58 s on 16 vCPUs (AMD EPYC).", "RPBE single point on a slab in our DFT code, with a search for lower electronic states (96 atoms): 39 s on 16 vCPUs (AMD EPYC).", "searches for saddles and their ends with a learned potential, and not DFT (128 atoms): 25 s on one shared H100.", "rev-vdW-DF2 relaxation of a held top in our DFT code, with the learned potential PET-MAD choosing the steps (128 atoms): 256 s on 16 vCPUs (AMD EPYC)."]}